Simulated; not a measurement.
{"formula": "KMgF3", "space_group": "Pm-3m", "property": "point defect", "of": {"defect": "Ba on K's site"}, "method": {"name": "r²SCAN supercell at one k-point, searched from several starting structures in PBEsol, corrected for its size, and set against HSE06's band edges", "program": "VASP 6.6.1, with our DFT code for the band edges and the permittivity, and pydefect 0.10.1 for the correction"}, "notes": ["Charges from +1 to −1 were calculated, in a supercell of 60 atoms whose images lie 9.8 Å apart. There, at one mean-value k-point, away from Γ, VASP relaxed ten defect structures with PBEsol, and then, with r²SCAN, the best at each charge that the defect held. A relaxation stops, often at its first step in the second functional, once it is predicted to gain under 4 meV more in the first or 8 meV in the second, and that gain is counted. One that runs out of steps may have up to 50 meV left. The size correction (after Kumagai and Oba) uses a static permittivity of 6.2.", "The remaining notes are on the crystal's structure and ground state.", "The gap of a halide in r²SCAN is typically 25 to 35% too narrow, by our tests."], "caution": "Some of these results are doubtful; see the notes after them.", "values": {"host_band_gap_eV": 9.61, "stable_charges": [1, 0], "further_charges_may_be_stable": true, "transition_levels": [{"charges": "+1/0", "above_valence_band_eV": null, "below_conduction_band_eV": null}], "formation_energy_with_fermi_level_at_valence_band_top_eV": {"+1": -7.0, "0": null}, "formation_energy_with_fermi_level_in_mid_gap_eV": -2.19, "growth_for_these_energies": {"favours_the_defect": "most", "chemical_potentials_from_elements_at_0_K_eV": {"Ba": -0.98, "K": -0.53}, "in_equilibrium_with": ["elemental Mg", "solid BaF₂ from the Materials Project", "solid Ba₂Mg₃F₁₀ from the Materials Project"]}, "unpaired_electrons": {"+1": 0, "0": 1}}, "structure": {"cell": {"a": 3.981}, "sites": [["K", "1a", 0, 0, 0], ["Mg", "1b", 0.5, 0.5, 0.5], ["F", "3c", 0, 0.5, 0.5]], "relaxed_in": "r²SCAN", "starting_structure": "a measured one from the Crystallography Open Database"}, "ground_state": {"method": "r²SCAN", "program": "our DFT code", "energy_above_hull_meV_per_atom": 0, "magnetic_order": "none"}, "notes_on_the_results": {"notes": ["Aligned by the mean electrostatic potential, HSE06's valence-band top lies 1.09 eV below r²SCAN's, and its conduction-band bottom 0.22 eV above r²SCAN's, whose gap is 8.30 eV with the supercell's settings. Unless it is said below, a deep level stays put while those edges move, so its depth changes by that edge's shift.", "It isn't known whether the defect can turn negative.", "At a charge of +1, it has 12 F at 2.77 to 2.80 Å, where K had 12 F at 2.81 Å. At a charge of 0 the defect has the localised electron. 50% of its orbital is on one Ba, with 17% in all on two K nearby. The Ba's 12 bonds to F, of 2.77 to 2.80 Å, lengthen by between 0.00 and 0.13 Å.", "The following capture's numbers are only for information, and aren't settled, since the energy of one of its two charges isn't. At a charge of 0 the defect can capture a hole from the valence-band top, which frees 9.09 eV. The atoms then move, by 1.8 amu^½ Å in mass-weighted distance, and give 1.16 eV to phonons, so the emission peaks at 7.93 eV. Of that relaxation, 0.62 eV is the correction for the cell's size, mostly for the ions' polarisation beyond it. The motion and its forces are only those within the cell. By the forces that set off that motion, the phonons' mean energy is 42 meV, and so the Huang–Rhys factor is 28. That makes the band 0.52 eV wide at half its height in the cold, and 0.64 eV at 300 K. The two states' parabolas cross 13.5 eV up, which is the classical barrier to capture without light. Any error in HSE06's gap passes into these energies.", "At a charge of −1 the extra electrons spread widely from each of the search's usual starting structures that settled in PBEsol, whose conduction band lies too low. So three distorted starting structures were relaxed again at a k-point where that band lies 0.87 eV higher. The lowest structure that kept those electrons localised was relaxed in r²SCAN at the usual k-point, and kept them there too.", "At a charge of 0 the electron is loosely trapped. In our tests such ones came out up to 1.1 eV deeper than in HSE06, so that charge's energy and levels aren't settled.", "These numbers aren't settled, and are only for information. With the Fermi level at the valence-band top, the formation energy came out at 2.09 eV at a charge of 0. A localised carrier's energy is from an orbital of the distorted cell without it, and moves with its band edge from r²SCAN to HSE06. Counted from the valence-band top, the runs put the level (+1/0) at 9.09 eV.", "With the Fermi level at the valence-band top, the formation energy is 13.02 eV at a charge of −1. By these runs that charge is never stable, and in a larger cell the defect may not keep it.", "F₂ is taken as no richer than at 1000 K and 1 bar, and all else is at 0 K. With the Fermi level less than 7.00 eV above the valence-band top its energy is below zero, so it would form until it had pushed the Fermi level back.", "Only the nearest neighbours are listed, so longer bonds may be left out. HSE06 often makes so wide a gap too narrow, by a few tenths of an eV or, in the widest, by over 2 eV, so levels may lie further from one edge or both than is given, and one just inside the true gap may be missed. The edges' error also passes into the formation energies of charged states, and of those with a shallow or localised carrier."], "on_the_method": {"known_error": "Twenty donors' levels were 0.15 eV from measured ones on average, but the seven deeper than 0.1 eV were 0.4 off and the worst 1.4; formation energies were 0.5 eV off for Schottky and Frenkel pairs, nearly all in halides, and a like calculation of neutral oxygen vacancies was 0.8 eV off."}}, "run_times": {"this_property": ["Our DFT code, r²SCAN single point (5 atoms, 128 k-points): 5 s on 4 vCPUs (AMD EPYC).", "Our DFT code, HSE06 single point with band energies (5 atoms, 5×5×5 k-mesh, bands at 1 k-point): 14 s on 16 vCPUs (AMD EPYC).", "Our DFT code, r²SCAN single point with band energies (5 atoms, 250 k-points, bands at 4 k-points): 5 s on 4 vCPUs (AMD EPYC).", "Our DFT code, r²SCAN DFPT Γ-point phonons, permittivity and Born charges with their ground state (5 atoms, 128 k-points, further k-points of its own for the field's response): 13 s on 4 vCPUs (AMD EPYC).", "pydefect, finite-size charge corrections, 14 runs: 2 to 3 s each on 4 vCPUs (AMD EPYC), summing to 34 s.", "Its runs, timed or not, include those on the perfect crystal, and any on an element, but not those behind its hull of competing phases."]}}